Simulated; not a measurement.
{"property": "hyperfine couplings of a paramagnetic defect, as ESR and ENDOR would see them", "host": "orthorhombic Si₂N₂O", "formula": "Si2N2O", "defect": "a vacancy of Si", "symbol": "v_Si", "charge": 1, "spin_S": "1/2", "method": "Every coupling is calculated by DFT, and not measured, in the plane-wave PAW program VASP 6.6.1 (a patched build), with the tensors as in Szász, Hornos, Marsman and Gali (Phys. Rev. B 88, 075202). Each is under its method's name: the screened hybrid HSE06; DD-PBE0, an unscreened hybrid with a share of 1/ε∞ = 0.311 of exact exchange (with ε∞ from r²SCAN in our DFT code); the meta-GGA r²SCAN; or the GGA PBEsol. With less exact exchange a trapped carrier tends to spread further. The cell has 160 sites, on r²SCAN's lattice from our DFT code, with the Γ point alone, a cutoff of 400 eV and the PAW files N, O and Si_GW. The starting structure and the spin came from an earlier search over sites, shapes and spins, in r²SCAN and HSE06 in our DFT code. HSE06 relaxed it at that spin, aiming at forces under 0.05 eV/Å. Each method was then made self-consistent at that one structure and spin, from HSE06's orbitals. The contact term includes VASP's perturbative term for the core's polarisation at N and O, which VASP finds with a GGA's potential in every method. It leaves out the frozen core's polarisation at Si. The calculation is scalar-relativistic, with no spin–orbit coupling, and so has no g shift and no orbital term. It has no vibrations either. Nuclear spins, moments and abundances are from EasySpin's table, after Stone (IAEA INDC(NDS)-0658 and 0650).", "lab_check": "For nuclei other than transition-metal guests' own, the method passed its check against 73 measured couplings of 45 centres: HSE06's median error in a coupling's size was 7%, with 65 within 30%. DD-PBE0's was 7%, r²SCAN's 10% and PBEsol's 19%. HSE06's median error in 16 measured quadrupole couplings' sizes was 8%, and 58 of 71 centres had the point group of their source's model. Signs weren't checked, and many of the measured values were read from abstracts or from others' tables. Another 8 measured centres have no finished calculation.", "known_error": "In tests in HSE06 on a few centres, the largest coupling of the atom with the most spin changed by up to 7% in a cell twice as large (5 centres, in SiC, AlN, Si₃N₄ and HfO₂), by up to 3% with a higher cutoff and finer grids (9 centres), and by under 1% when relaxed further (10). In the first two of those tests, weaker couplings changed by up to 11% and 6%. All of those were at the Γ point. For five more centres in smaller cells of InGaZnO₄, In₂O₃ and ZnO, three of them at a mean-value point, the higher cutoff and finer grids changed none by over 4%. In narrower gaps the spin reaches further, and the errors are larger: for Se⁺ in Si, in PBEsol, 512 sites on a mesh changed the nearest Si's coupling by about 20%, and a weaker one by over a factor of two. Each PAW file was tested on a few small radicals or free ions, against all-electron X2C in PySCF in the same functional, with the coupling's operator by our own code. Each isotope below has VASP's error in a for the worst test with s-like spin, and for the worst with pure p or d spin, whose a comes from polarisation alone, where there was such a test. Those errors are percentages of the all-electron HSE06 value, and a positive one lies on the side away from zero. With p or d spin, much of r²SCAN's and PBEsol's difference from HSE06 in a is this error in the core's treatment, so b and the atoms' spins compare the functionals more fairly. The field gradients weren't tested in that way. Quadrupole couplings of B, Zn, Ga, Ge and In may be somewhat off. Searching 61 defects again, with three times the random moves, found a lower state at 7 of their 183 stable charges (4%).", "definitions": "Couplings are for H = S·A·I, with the state's whole spin S, and include the sign of the isotope's magnetic moment. The isotropic part a is the contact term. The axial part b is half of the dipolar principal value of largest size, so an axial tensor has a + 2b along its axis and a − b across it. At g = 2, 28.0 MHz splits a line by 1 mT. Vzz is the electric field gradient's principal value of largest size, and η is |Vxx − Vyy|/|Vzz|. In the methods other than HSE06, b and Vzz are from the principal values whose axes lie nearest to HSE06's. An atom's spin is the net spin, in electrons, of all the space that is nearer to it than to any other atom, so a vacancy's is shared among its neighbours. The parts by angular momentum are those within its PAW sphere, which misses much of a diffuse orbital and can take in some of a neighbour's. Places are in Å from the defect's middle. They and the axes are in the Cartesian frame of the primitive cell below. A small v is a vacancy.", "notes": ["The search left doubts about this state, such as whether the rearranged host holds its carrier as much as the defect does, or whether it's the lowest."], "structure_in_HSE06": {"in_words": "One N lies 0.97 Å from a 4-fold site of Si, with 2 N at 1.29 to 1.31 Å. A 3-fold site of N is empty, 1.99 Å from the N. Of the host's other atoms, these have drawn together: Si–Si from 3.04 to 2.49 Å. A host's atom between the sites, with an empty site beside it, has sometimes just swung aside, with its bonds whole.", "atoms_as_element_x_y_z_spin": ["N -0.29 0.03 0.95 0.00", "N -0.35 1.15 1.59 0.00", "N -0.04 -1.12 1.54 0.00", "Si 0.53 -1.28 -1.77 0.00", "Si -0.55 0.96 -1.77 0.00", "O 2.11 -1.51 -1.40 0.00", "O 2.43 0.70 1.11 0.80"]}, "spin_on_all_atoms_by_element": {"HSE06": {"N": 0.2, "O": 0.81, "Si": -0.01}, "DD-PBE0": {"N": 0.17, "O": 0.84, "Si": -0.01}, "r²SCAN": {"N": 0.26, "O": 0.76, "Si": -0.02}, "PBEsol": {"N": 0.33, "O": 0.67, "Si": -0.01}}, "isotopes": {"¹⁴N": {"I": "1", "γ/2π_MHz/T": 3.078, "Q_barn": 0.02044, "natural_abundance_percent": 99.632, "tests_on_radicals": {"with s-like spin": {"all_electron_a_in_HSE06_MHz": 127, "VASP's_error_percent": {"HSE06": 2, "r²SCAN": 13, "PBEsol": 5}}, "with pure p spin": {"all_electron_a_in_HSE06_MHz": 26.2, "VASP's_error_percent": {"HSE06": 6, "r²SCAN": 67, "PBEsol": 22}}, "VASP's_error_in_b_in_HSE06_percent": 3}}, "¹⁷O": {"I": "5/2", "γ/2π_MHz/T": -5.774, "Q_barn": -0.0256, "natural_abundance_percent": 0.038, "tests_on_radicals": {"with s-like spin": {"all_electron_a_in_HSE06_MHz": -275, "VASP's_error_percent": {"HSE06": 3, "r²SCAN": 15, "PBEsol": 6}}, "with pure p spin": {"all_electron_a_in_HSE06_MHz": -58.8, "VASP's_error_percent": {"HSE06": 5, "r²SCAN": 69, "PBEsol": 19}}, "VASP's_error_in_b_in_HSE06_percent": 2}}, "²⁹Si": {"I": "1/2", "γ/2π_MHz/T": -8.465, "natural_abundance_percent": 4.6832, "tests_on_radicals": {"with s-like spin": {"all_electron_a_in_HSE06_MHz": -416, "VASP's_error_percent": {"HSE06": 1, "r²SCAN": -5, "PBEsol": 2}}, "with pure p spin": {"all_electron_a_in_HSE06_MHz": -145, "VASP's_error_percent": {"HSE06": 3, "r²SCAN": -15, "PBEsol": 8}}, "VASP's_error_in_b_in_HSE06_percent": -1}}}, "about_the_shells": "No symmetry was imposed on the runs. The approximate point group has those of the crystal's operations that keep the nearby atoms within 0.07 Å (0.2 Å in a flexible network, if its bonds match), and the main spins and their couplings within 15%, in HSE06 or on a mesh if one was run. Spins and tensors are averaged over it, since the supercell and its k-point often have less symmetry than the defect. Where they split like nuclei by more than that, the group found is too low. A shell is the nuclei of one element that lie about as far from the defect's middle and whose principal values match within about 5% of the largest, by symmetry or by chance. Its values are their mean, and its place, neighbours and axis are those of one of them. Only the defect's own atoms, those with the most spin and the most strongly coupled are given, and none that lies nearly as close to the defect's image in the next cell. The values are for one frozen structure, whose spin can be gathered on fewer atoms than ESR finds. A real centre that hops or tunnels between like distortions shows their average, and one on another of the host's sites may differ.", "approximate_point_group": "C1", "shells": [{"nucleus": "¹⁴N", "count": 1, "role": "the defect's own", "place_Å": "-0.29 0.03 0.95", "from_the_nearest_atom_with_the_most_spin_Å": 2.8, "neighbours": "2 N at 1.29 to 1.31 Å", "spin_on_each_atom": {"HSE06": 0.002, "DD-PBE0": 0.002, "r²SCAN": 0.002, "PBEsol": 0.002}, "isotropic_a_MHz": {"HSE06": 0.96, "DD-PBE0": 0.92, "r²SCAN": 1.04, "PBEsol": 0.4}, "core's_part_of_a_in_HSE06_MHz": 0.0, "axial_b_MHz": {"HSE06": 0.22, "DD-PBE0": 0.22, "r²SCAN": 0.21, "PBEsol": 0.2}, "principal_values_in_HSE06_MHz": [1.39, 0.77, 0.71], "axis_of_b_in_HSE06": "0.97 0.16 -0.18", "quadrupole_coupling_eQVzz/h_MHz": {"HSE06": -6.81, "DD-PBE0": -7.0, "r²SCAN": -6.44, "PBEsol": -5.99}, "η_in_HSE06": 0.33}, {"nucleus": "¹⁷O", "count": 1, "role": "the one with the most spin in HSE06", "place_Å": "2.43 0.70 1.11", "neighbours": "1 Si at 1.64 Å", "spin_on_each_atom": {"HSE06": 0.796, "DD-PBE0": 0.827, "r²SCAN": 0.735, "PBEsol": 0.634}, "spin_in_its_sphere_in_HSE06": {"s": 0.01, "p": 0.639}, "isotropic_a_MHz": {"HSE06": -36.7, "DD-PBE0": -41.0, "r²SCAN": -78.0, "PBEsol": -17.1}, "core's_part_of_a_in_HSE06_MHz": 101, "axial_b_MHz": {"HSE06": -120, "DD-PBE0": -124, "r²SCAN": -111, "PBEsol": -93.3}, "principal_values_in_HSE06_MHz": [-276, 84.3, 81.5], "axis_of_b_in_HSE06": "0.57 0.70 0.43", "quadrupole_coupling_eQVzz/h_MHz": {"HSE06": -13.3, "DD-PBE0": -13.9, "r²SCAN": -12.1, "PBEsol": -9.72}, "η_in_HSE06": 0.42}, {"nucleus": "²⁹Si", "count": 1, "place_Å": "3.91 0.12 0.71", "from_the_nearest_atom_with_the_most_spin_Å": 1.64, "neighbours": "1 O at 1.64 Å and 3 N at 1.70 to 1.72 Å", "spin_on_each_atom": {"HSE06": -0.016, "DD-PBE0": -0.016, "r²SCAN": -0.019, "PBEsol": -0.013}, "spin_in_its_sphere_in_HSE06": {"s": -0.005, "p": -0.013, "d": 0.001}, "isotropic_a_MHz": {"HSE06": 41.3, "DD-PBE0": 42.3, "r²SCAN": 40.6, "PBEsol": 36.8}, "axial_b_MHz": {"HSE06": -1.08, "DD-PBE0": -1.1, "r²SCAN": -0.85, "PBEsol": -0.81}, "principal_values_in_HSE06_MHz": [43.4, 41.3, 39.1]}, {"nucleus": "¹⁴N", "count": 1, "place_Å": "4.79 1.37 1.49", "from_the_nearest_atom_with_the_most_spin_Å": 2.48, "neighbours": "3 Si at 1.72 to 1.74 Å", "spin_on_each_atom": {"HSE06": 0.182, "DD-PBE0": 0.16, "r²SCAN": 0.221, "PBEsol": 0.252}, "spin_in_its_sphere_in_HSE06": {"s": 0.007, "p": 0.132}, "isotropic_a_MHz": {"HSE06": 11.3, "DD-PBE0": 12.0, "r²SCAN": 16.3, "PBEsol": 7.87}, "core's_part_of_a_in_HSE06_MHz": -10.1, "axial_b_MHz": {"HSE06": 10.3, "DD-PBE0": 9.21, "r²SCAN": 12.3, "PBEsol": 13.1}, "principal_values_in_HSE06_MHz": [31.9, 1.04, 0.91], "axis_of_b_in_HSE06": "0.99 -0.10 -0.05", "quadrupole_coupling_eQVzz/h_MHz": {"HSE06": -1.16, "DD-PBE0": -1.32, "r²SCAN": -0.86, "PBEsol": -0.64}, "η_in_HSE06": 0.02}, {"nucleus": "²⁹Si", "count": 1, "place_Å": "5.10 1.20 3.19", "from_the_nearest_atom_with_the_most_spin_Å": 3.42, "neighbours": "1 O at 1.62 Å and 3 N at 1.72 to 1.73 Å", "spin_on_each_atom": {"HSE06": 0.001, "DD-PBE0": 0.001, "r²SCAN": 0.001, "PBEsol": 0.003}, "spin_in_its_sphere_in_HSE06": {"s": -0.001, "p": -0.001, "d": 0.002}, "isotropic_a_MHz": {"HSE06": 7.21, "DD-PBE0": 6.84, "r²SCAN": 9.26, "PBEsol": 8.52}, "axial_b_MHz": {"HSE06": -0.27, "DD-PBE0": -0.28, "r²SCAN": -0.27, "PBEsol": -0.28}, "principal_values_in_HSE06_MHz": [7.74, 7.22, 6.66]}, {"nucleus": "²⁹Si", "count": 1, "place_Å": "5.12 2.89 0.71", "from_the_nearest_atom_with_the_most_spin_Å": 3.49, "neighbours": "1 O at 1.62 Å and 3 N at 1.71 to 1.74 Å", "spin_on_each_atom": {"HSE06": 0.001, "DD-PBE0": 0.001, "r²SCAN": 0.001, "PBEsol": 0.002}, "spin_in_its_sphere_in_HSE06": {"s": -0.001, "p": -0.001, "d": 0.001}, "isotropic_a_MHz": {"HSE06": 7.16, "DD-PBE0": 6.74, "r²SCAN": 9.39, "PBEsol": 8.77}, "axial_b_MHz": {"HSE06": -0.31, "DD-PBE0": -0.31, "r²SCAN": -0.33, "PBEsol": -0.35}, "principal_values_in_HSE06_MHz": [7.64, 7.31, 6.54], "axis_of_b_in_HSE06": "0.88 0.47 -0.08"}, {"nucleus": "²⁹Si", "count": 1, "place_Å": "5.06 -2.67 0.69", "from_the_nearest_atom_with_the_most_spin_Å": 4.3, "neighbours": "1 O at 1.62 Å and 3 N at 1.72 to 1.73 Å", "spin_on_each_atom": {"HSE06": 0.0, "DD-PBE0": 0.0, "r²SCAN": 0.0, "PBEsol": 0.0}, "isotropic_a_MHz": {"HSE06": 1.23, "DD-PBE0": 1.2, "r²SCAN": 1.74, "PBEsol": 2.21}, "axial_b_MHz": {"HSE06": -0.14, "DD-PBE0": -0.14, "r²SCAN": -0.13, "PBEsol": -0.14}, "principal_values_in_HSE06_MHz": [1.43, 1.31, 0.95], "axis_of_b_in_HSE06": "-0.47 0.88 0.02"}, {"nucleus": "¹⁴N", "count": 1, "place_Å": "4.19 -1.40 1.46", "from_the_nearest_atom_with_the_most_spin_Å": 2.77, "neighbours": "3 Si at 1.72 Å", "spin_on_each_atom": {"HSE06": 0.011, "DD-PBE0": 0.009, "r²SCAN": 0.017, "PBEsol": 0.027}, "spin_in_its_sphere_in_HSE06": {"p": 0.009}, "isotropic_a_MHz": {"HSE06": -0.13, "DD-PBE0": -0.11, "r²SCAN": 0.25, "PBEsol": -0.02}, "core's_part_of_a_in_HSE06_MHz": -0.67, "axial_b_MHz": {"HSE06": 0.75, "DD-PBE0": 0.66, "r²SCAN": 1.08, "PBEsol": 1.51}, "principal_values_in_HSE06_MHz": [1.37, -1.03, -0.72], "axis_of_b_in_HSE06": "0.91 -0.03 0.40", "quadrupole_coupling_eQVzz/h_MHz": {"HSE06": -2.03, "DD-PBE0": -2.07, "r²SCAN": -1.87, "PBEsol": -1.74}, "η_in_HSE06": 0.02}], "agreement_between_methods": {"about": "Each is against HSE06. The overlap is 1 − Σ|s − s′|/Σ(|s| + |s′|) over all atoms, and is 1 where their spins are the same. The counts and the mean are over the shells above that have a principal value of 5 MHz or more in HSE06, and the mean is of the changes' sizes, in the principal value whose axis lies nearest to that of HSE06's largest.", "DD-PBE0": {"overlap_of_the_atoms'_spins": 0.97, "shells_with_the_same_sign_of_a": "5 of 5", "same_strongest_shell": true, "mean_change_in_the_largest_principal_value_percent": 5}, "r²SCAN": {"overlap_of_the_atoms'_spins": 0.94, "shells_with_the_same_sign_of_a": "5 of 5", "same_strongest_shell": true, "mean_change_in_the_largest_principal_value_percent": 19}, "PBEsol": {"overlap_of_the_atoms'_spins": 0.84, "shells_with_the_same_sign_of_a": "5 of 5", "same_strongest_shell": true, "mean_change_in_the_largest_principal_value_percent": 17}}, "host_crystal": {"space_group": "Cmc2_1", "primitive_cell_Å": ["0.0000 0.0000 4.8559", "4.4423 2.7505 0.0000", "-4.4423 2.7505 0.0000"], "supercell_matrix": [[-2, 2, 1], [-2, -2, -1], [0, -2, 1]], "nearest_image_Å": 13.5}, "run_times": ["a rough start in PBEsol or PBEsol+U, an HSE06 relaxation, and the couplings in HSE06 and then in the three other methods, in VASP (159 atoms): 6,178 s on 16 vCPUs (AMD EPYC)."]}